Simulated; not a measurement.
{"formula": "LaSe2", "space_group": "Pma2", "property": "band gap under pressure", "method": {"name": "r²SCAN+rVV10, from cells of slightly less and more volume with the shape and atoms relaxed, at 0 K", "program": "dft", "known_error": "In our tests of r²SCAN on nine mostly stiff crystals without moments, the gap's dE/d ln V was on average 1.0 eV from the measured one and its dE/dP 7 meV per GPa, though a soft crystal's error per GPa can be many times that."}, "caution": "Some of these results are doubtful; see the notes after them.", "values": {"gap_slope_with_pressure_meV_per_GPa": -51.6, "gap_slope_with_log_volume_eV": 3.62, "least_direct_gap_slope_with_log_volume_eV": 3.1, "hydrostatic_bulk_modulus_GPa": 70.2}, "structure": {"cell": {"a": 8.485, "b": 4.248, "c": 8.61}, "sites": [["La", "2a", 0, 0, 0], ["La", "2c", 0.25, 0.4644, 0.4474], ["Se", "2a", 0, 0, 0.3587], ["Se", "2b", 0, 0.5, 0.7277], ["Se", "2c", 0.25, 0.4906, 0.0904], ["Se", "2c", 0.25, 0.8942, 0.7247]], "relaxed_in": "r²SCAN+rVV10", "starting_structure": "a guess, made by putting other elements into another crystal's structure, and relaxing or resizing it with learned potentials"}, "ground_state": {"method": "r²SCAN+rVV10", "program": "dft", "energy_above_hull_meV_per_atom": 7, "band_gap_eV": 0.35, "magnetic_order": "none"}, "notes_on_the_results": {"notes": ["With 1% less and more volume (steps of 0.01 in ln V), and the shape and atoms relaxed, the pressure changes by +0.72 and −0.69 GPa, which is a bulk modulus of 70.2 GPa. Each 1% of volume changes a by 0.32%, b by 0.34% and c by 0.34%.", "The r²SCAN+rVV10 gap changes by −35 meV when squeezed and by +37 meV when stretched, so dE/d ln V is 3.62 eV and dE/dP is −51.6 meV per GPa.", "The least direct gap changes by −31 meV when squeezed and by +31 meV when stretched, so its dE/d ln V is 3.10 eV and its dE/dP is −44.2 meV per GPa.", "Its elastic constants didn't settle whether the structure is mechanically stable, and these results are for it with its symmetry kept.", "The remaining notes are on the crystal's structure and ground state.", "The crystal lies 7 meV per atom above another structure of this formula, one from the Materials Project in space group P2_1/c.", "In r²SCAN+rVV10, a gap as narrow as this crystal's is often half the real one, or less."]}, "run_times": {"this_property": ["r²SCAN+rVV10 relaxation in a fixed cell, 6 runs (12 atoms, 108 k-points): from 7 s (1 step) to 59 s (4 steps) on 16 vCPUs, summing to 2.7 min.", "r²SCAN+rVV10 single point with band energies, 3 runs (12 atoms, 72 k-points, bands at 52 k-points): 23 to 30 s each on 16 vCPUs (Intel Xeon), summing to 76 s.", "Together these used 64 vCPU-minutes."]}}